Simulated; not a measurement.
{"formula": "Pt2Te3", "space_group": "R-3m", "property": "shifts of the vibrations at Γ with pressure", "method": {"name": "harmonic modes at Γ, from force constants by displacements in r²SCAN+rVV10, in cells with 2% less and more volume, with the shape and atoms relaxed", "program": "The DFT code, with our own scripts for the modes and their slopes", "known_error": "In our only test on a metal, Sb, the slope was nearly twice the measured one, while in 14 insulators without moments, half of 62 measured slopes, all under 10 cm⁻¹ per GPa, were met within 0.4."}, "notes": ["A Grüneisen parameter is −d ln ν/d ln V, and a slope is that times the frequency over the bulk modulus, both at zero pressure and 0 K.", "Under 50 cm⁻¹ neither a Grüneisen parameter nor a slope counts as a value, since a small error in the forces can change them much.", "In our tests, two codes' Grüneisen parameters differed by up to 0.15 for lines above 170 cm⁻¹, and mostly by up to 0.4 for those from 90 to 150, and none under 90 was compared. For a line near 90 cm⁻¹ that pressure softens fast, they were −5.9 and −4.4.", "The k-points can move a metal's low modes far: in our tests a denser mesh raised one by half in one metal, and made a large imaginary one real in another.", "The values leave out spin–orbit coupling."], "caution": "Some of these results are doubtful; see the notes after them.", "values": {"highest_mode_slope_cm-1_per_GPa": 1.9, "highest_mode_gruneisen_parameter": 0.56, "least_gruneisen_parameter_of_modes_from_50_cm-1": 0.1, "modes": [{"frequency_cm-1": 27, "symmetry": "Eu", "allowed_in": "infrared", "gruneisen_parameter": null, "slope_cm-1_per_GPa": null, "kinetic_energy_and_motion": "Pt 54%, Te 46%"}, {"frequency_cm-1": 30, "symmetry": "Eg", "allowed_in": "Raman", "gruneisen_parameter": null, "slope_cm-1_per_GPa": null, "kinetic_energy_and_motion": "Te 54%, Pt 46%"}, {"frequency_cm-1": 36, "symmetry": "A2u", "allowed_in": "infrared", "gruneisen_parameter": null, "slope_cm-1_per_GPa": null, "kinetic_energy_and_motion": "Pt 55%, Te 45%"}, {"frequency_cm-1": 40, "symmetry": "A1g", "allowed_in": "Raman", "gruneisen_parameter": null, "slope_cm-1_per_GPa": null, "kinetic_energy_and_motion": "Te 54%, Pt 46%"}, {"frequency_cm-1": 88, "symmetry": "Eg", "allowed_in": "Raman", "gruneisen_parameter": 1.0, "slope_cm-1_per_GPa": 1.8, "kinetic_energy_and_motion": "Te 65%, Pt 35%"}, {"frequency_cm-1": 116, "symmetry": "A1g", "allowed_in": "Raman", "gruneisen_parameter": 1.1, "slope_cm-1_per_GPa": 2.4, "kinetic_energy_and_motion": "Te 54%, Pt 46%"}, {"frequency_cm-1": 118, "symmetry": "Eg", "allowed_in": "Raman", "gruneisen_parameter": 0.1, "slope_cm-1_per_GPa": 0.3, "kinetic_energy_and_motion": "Te 99%"}, {"frequency_cm-1": 122, "symmetry": "Eu", "allowed_in": "infrared", "gruneisen_parameter": 0.2, "slope_cm-1_per_GPa": 0.5, "kinetic_energy_and_motion": "Te 99%"}, {"frequency_cm-1": 145, "symmetry": "A2u", "allowed_in": "infrared", "gruneisen_parameter": 0.6, "slope_cm-1_per_GPa": 1.6, "kinetic_energy_and_motion": "Te 62%, Pt 38%"}, {"frequency_cm-1": 154, "symmetry": "Eu", "allowed_in": "infrared", "gruneisen_parameter": 0.5, "slope_cm-1_per_GPa": 1.6, "kinetic_energy_and_motion": "Te 61%, Pt 39%; stretches Pt–Te"}, {"frequency_cm-1": 154, "symmetry": "A2u", "allowed_in": "infrared", "gruneisen_parameter": 0.5, "slope_cm-1_per_GPa": 1.3, "kinetic_energy_and_motion": "Te 100%"}, {"frequency_cm-1": 157, "symmetry": "A1g", "allowed_in": "Raman", "gruneisen_parameter": 0.8, "slope_cm-1_per_GPa": 2.4, "kinetic_energy_and_motion": "Te 99%"}, {"frequency_cm-1": 166, "symmetry": "A1g", "allowed_in": "Raman", "gruneisen_parameter": 0.4, "slope_cm-1_per_GPa": 1.2, "kinetic_energy_and_motion": "Pt 54%, Te 46%"}, {"frequency_cm-1": 170, "symmetry": "A2u", "allowed_in": "infrared", "gruneisen_parameter": 0.25, "slope_cm-1_per_GPa": 0.8, "kinetic_energy_and_motion": "Pt 56%, Te 44%; stretches Pt–Te"}, {"frequency_cm-1": 174, "symmetry": "A1g", "allowed_in": "Raman", "gruneisen_parameter": 0.36, "slope_cm-1_per_GPa": 1.2, "kinetic_energy_and_motion": "Pt 53%, Te 47%; stretches Pt–Te"}, {"frequency_cm-1": 175, "symmetry": "Eu", "allowed_in": "infrared", "gruneisen_parameter": 0.59, "slope_cm-1_per_GPa": 2.0, "kinetic_energy_and_motion": "Pt 56%, Te 44%; stretches Pt–Te"}, {"frequency_cm-1": 177, "symmetry": "Eg", "allowed_in": "Raman", "gruneisen_parameter": 0.8, "slope_cm-1_per_GPa": 2.7, "kinetic_energy_and_motion": "Pt 63%, Te 37%; stretches Pt–Te"}, {"frequency_cm-1": 178, "symmetry": "Eg", "allowed_in": "Raman", "gruneisen_parameter": 0.56, "slope_cm-1_per_GPa": 1.9, "kinetic_energy_and_motion": "Pt 56%, Te 44%; stretches Pt–Te"}], "bulk_modulus_GPa": 52, "percent_change_of_axes_for_1_percent_of_volume": {"a": 0.1, "c": 0.8}}, "structure": {"cell": {"a": 4.012, "c": 51.652}, "sites": [["Pt", "6c", 0, 0, 0.0513], ["Pt", "6c", 0, 0, 0.1526], ["Te", "6c", 0, 0, 0.2551], ["Te", "6c", 0, 0, 0.3584], ["Te", "6c", 0, 0, 0.4625]], "relaxed_in": "r²SCAN+rVV10", "starting_structure": "a measured one from the Crystallography Open Database"}, "ground_state": {"method": "r²SCAN+rVV10", "program": "dft", "energy_above_hull_meV_per_atom": 0, "magnetic_order": "none"}, "notes_on_the_results": {"notes": ["If it's really a metal, free electrons largely hide the infrared lines.", "A separate calculation of its harmonic spectrum, by frozen waves, found no imaginary mode at its own wavevectors."]}, "run_times": {"this_property": ["r²SCAN+rVV10 relaxation in a fixed cell, 7 runs (10 atoms, 400 k-points): from 13 s (1 step) to 76 s (5 steps) on 16 vCPUs, summing to 5.3 min.", "r²SCAN+rVV10 finite-difference Γ-point phonons with their ground state, 3 runs (10 atoms, 400 k-points): 3.9 to 5.4 min each on 16 vCPUs (AMD EPYC), summing to 13 min.", "Together these used 4.9 vCPU-hours."]}}